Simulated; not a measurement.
{"material": "Sn(100) on Y₂Si₂O₇(111) (thortveitite structure)", "family": "metal films on oxides and halides", "design": {"metal": "Sn(100)", "substrate": "Y2Si2O7(111)"}, "interface": "Sn(100) on Y₂Si₂O₇(111) (thortveitite structure)", "metal_structure": "β-tin", "model": "A clean film on a clean face, at 0 K. It is strained to a common cell with at least six of its atoms to a layer, and never to a smaller one or a multiple of that, even where the two lattices match, so it usually meets the face at many different sites. The work of adhesion is the work to part them, or twice the metal's surface energy if that is less. The contact angle follows from it by the Young–Dupré equation.", "method": "r²SCAN+rVV10 with PAW at 450 eV, in the DFT code. The learned potential PET-MAD searched for the face's reconstruction and the film's placing, and DFT relaxed the lowest that it found, with the ceramic's lower half held and the film's outer layers rigid. There is no dipole correction. Each material's crystal and surface energy, and an insulator's band edges, were calculated once beforehand, and aren't among this design's timed runs.", "check_against_measurements": {"summary": "The work of adhesion was compared with published wetting, mostly read at second hand (Harding 1970, Ogino 1973, Li 1992, Gladkikh 2015, and others). Nearly all is of liquid drops, whose works were divided by 0.78, the median ratio of the liquids' measured tensions to the calculated surface energies. On 46 pairs, changes were 0.73 J/m² off, against 0.84 for predicting none, but changes of substrate alone were no better than predicting none, and Fe, Co and Ni on silica came out about 1 J/m² too low. So the least change is supported only for a change of metal. A single contact angle, fitted to all pairs, does better, at 0.60. Pairs that reacted in the laboratory were left out, though some are allowed here, such as Ti on MgO. The angle was not scored, and the height and the barrier are unchecked. Three pairs that were found later, on Y₂O₃ and BaTiO₃, were missed by 0.4 to 0.6 J/m², and leave those figures nearly as they are. Only 16 of the listed crystals were compared, so the rest are unchecked, as are films of Sb, Bi and compounds.", "properties": {"work of adhesion": {"bar": "missed, with an error in a change of 0.73 J/m² where at most 0.45 was allowed, and 73% of signs right where 80% were needed", "least_change_taken_as_resolved": "0.8 J/m²"}}, "failed": {"a work of adhesion's change between two substrates": "an error in a change of 0.68 J/m², against a bar of 0.45 and 0.60 for predicting no change"}}, "work_of_adhesion_J_per_m2": 0.5, "work_to_part_J_per_m2": 0.5, "work_to_part_before_sides_relax_J_per_m2": 0.63, "work_to_part_by_PET_MAD_J_per_m2": 0.28, "given_back_as_sides_relax_J_per_m2": {"film": 0.05, "ceramic": 0.08}, "contact_angle_degrees": 100, "metal_surface_energy_J_per_m2": 0.59, "ceramic_surface_energy_mean_of_both_faces_J_per_m2": 1.54, "first_layer_above_highest_ceramic_atom_angstrom": 2.37, "first_layer_to_nearest_ceramic_atom": {"Sn–O": {"least_angstrom": 2.33, "mean_angstrom": 3.18, "film_atoms": 14, "film_atoms_near_the_least": 4, "near_means_within_angstrom": 0.35}, "Sn–Y": {"least_angstrom": 3.26, "mean_angstrom": 3.83, "film_atoms": 14, "film_atoms_near_the_least": 5, "near_means_within_angstrom": 0.35}, "Sn–Si": {"least_angstrom": 3.5, "mean_angstrom": 4.05, "film_atoms": 14, "film_atoms_near_the_least": 5, "near_means_within_angstrom": 0.35}}, "in_the_top_angstrom_of_a_cell_of_the_bare_face": "3 O, 1 Y and 1 Si", "area_angstrom2": 131.2, "film_principal_strains": [0.0647, -0.0488], "angle_as_laid_between_film_shortest_in_plane_bond_and_face_shortest_repeat_degrees": 59.0, "k_mesh": [3, 2, 1], "electron_barrier_with_HSE06_edges_eV": 2.59, "ceramic_HSE06_gap_on_its_mesh_eV": 6.62, "barrier_range_over_the_middle_atoms_eV": 0.68, "barrier_definition": "The bulk's HSE06 conduction edge, lined up on the electrostatic potential at the slab's middle atoms, less the slab's r²SCAN+rVV10 Fermi level. The range is the span of those atoms' line-ups. That span is between single sites of a thin, relaxed slab, and isn't the mean's error. In 173 test designs the innermost atoms alone moved the mean by at most about 0.25 eV.", "bulk_HSE06_and_r2SCAN_edges_seconds_on_16_CPUs": 20, "crystals": ["Y₂Si₂O₇ is indexed in C2/m, with a = 6.875 Å, b = 8.963 Å, c = 4.717 Å, β = 101.7°, as DFT relaxed it. It started from the Crystallography Open Database's entry 2013549, which PET-MAD relaxed first."], "structure_relaxed_by_PET_MAD": {"cell_angstrom": [[4.769, 7.744, 0.0], [-12.176, 7.744, 0.0], [0.0, 0.0, 30.978]], "elements": ["O", "O", "O", "Y", "Y", "Y", "O", "O", "O", "Si", "Si", "Si", "O", "O", "O", "O", "O", "O", "O", "O", "O", "Si", "Si", "Si", "O", "O", "O", "Y", "Y", "Y", "O", "O", "O", "O", "O", "O", "Y", "Y", "Y", "O", "O", "O", "Si", "Si", "Si", "O", "O", "O", "O", "O", "O", "O", "O", "O", "Si", "Si", "Si", "O", "O", "O", "Y", "Y", "Y", "O", "O", "O", "O", "O", "O", "Y", "Y", "Y", "O", "O", "O", "Si", "Si", "Si", "O", "O", "O", "O", "O", "O", "O", "O", "O", "Si", "Si", "Si", "O", "O", "O", "Y", "Y", "Y", "O", "O", "O", "Sn", "Sn", "Sn", "Sn", "Sn", "Sn", "Sn", "Sn", "Sn", "Sn", "Sn", "Sn", "Sn", "Sn", "Sn", "Sn", "Sn", "Sn", "Sn", "Sn", "Sn", "Sn", "Sn", "Sn", "Sn", "Sn", "Sn", "Sn", "Sn", "Sn", "Sn", "Sn", "Sn", "Sn", "Sn", "Sn", "Sn", "Sn", "Sn", "Sn", "Sn", "Sn", "Sn", "Sn", "Sn", "Sn", "Sn", "Sn", "Sn", "Sn", "Sn", "Sn", "Sn", "Sn", "Sn", "Sn"], "positions_angstrom": [[-10.124, 7.568, 5.5], [1.172, 7.568, 5.5], [-4.476, 7.568, 5.5], [-4.784, 12.995, 6.072], [1.743, 5.251, 6.072], [-3.905, 5.251, 6.072], [-6.474, 11.721, 5.797], [0.054, 3.976, 5.797], [-5.594, 3.976, 5.797], [-3.348, 8.263, 6.473], [-8.996, 8.263, 6.473], [2.3, 8.263, 6.473], [-2.454, 6.92, 6.782], [-8.102, 6.92, 6.782], [3.194, 6.92, 6.782], [-2.076, 9.35, 6.3], [-7.724, 9.35, 6.3], [-1.197, 1.606, 6.3], [-3.368, 11.599, 6.63], [-9.016, 11.599, 6.63], [-2.489, 3.855, 6.63], [-1.887, 11.01, 6.777], [-7.535, 11.01, 6.777], [-1.007, 3.266, 6.777], [-4.32, 8.92, 7.596], [-9.968, 8.92, 7.596], [1.328, 8.92, 7.596], [-11.782, 7.64, 7.173], [-0.486, 7.64, 7.173], [-6.134, 7.64, 7.173], [-5.715, 13.765, 7.923], [0.812, 6.021, 7.923], [-4.836, 6.021, 7.923], [-6.959, 11.06, 8.317], [-0.431, 3.315, 8.317], [-1.31, 11.06, 8.317], [-5.102, 10.097, 9.202], [1.426, 2.353, 9.202], [0.546, 10.097, 9.202], [-1.005, 8.388, 9.217], [-6.653, 8.388, 9.217], [-0.126, 0.644, 9.217], [-5.063, 13.572, 9.404], [1.464, 5.828, 9.404], [-4.184, 5.828, 9.404], [-4.187, 12.198, 9.479], [2.34, 4.454, 9.479], [-3.308, 4.454, 9.479], [-8.867, 7.075, 9.834], [2.429, 7.075, 9.834], [-3.219, 7.075, 9.834], [-3.133, 9.652, 10.277], [-8.777, 9.659, 10.252], [-2.259, 1.91, 10.263], [-2.239, 8.294, 10.272], [-7.891, 8.301, 10.272], [3.407, 8.297, 10.28], [-6.341, 13.462, 10.426], [0.187, 5.724, 10.431], [-5.457, 5.716, 10.428], [-2.217, 11.715, 10.277], [-7.875, 11.709, 10.273], [-1.336, 3.956, 10.294], [-6.08, 10.754, 11.301], [0.491, 2.987, 11.233], [-0.446, 10.739, 11.331], [-1.599, 8.05, 11.77], [-7.241, 8.082, 11.767], [4.02, 8.043, 11.781], [-6.862, 14.163, 12.432], [-0.302, 6.407, 12.451], [-5.991, 6.412, 12.452], [-7.764, 5.062, 11.996], [-8.624, 12.796, 12.017], [-2.094, 5.073, 12.045], [-5.578, 10.836, 12.844], [0.931, 2.993, 12.814], [-4.697, 3.04, 12.876], [-4.219, 10.065, 13.099], [-9.852, 10.012, 13.079], [-3.344, 2.259, 13.118], [-5.281, 12.452, 13.294], [1.229, 4.63, 13.269], [-4.395, 4.663, 13.32], [-9.622, 7.087, 12.752], [1.716, 7.024, 12.849], [-3.964, 7.055, 12.831], [-8.749, 5.742, 13.084], [2.534, 5.64, 13.121], [-3.108, 5.698, 13.133], [-1.081, 10.267, 13.923], [-6.748, 10.345, 13.886], [-0.265, 2.478, 13.736], [-2.721, 8.78, 13.602], [-8.352, 8.739, 13.655], [-1.82, 1.024, 13.708], [-7.637, 6.401, 14.086], [3.654, 6.202, 14.213], [-1.995, 6.345, 14.187], [-12.947, 18.003, 16.26], [-8.31, 13.541, 16.422], [-9.817, 18.889, 16.65], [-3.875, 9.047, 16.621], [-5.29, 14.531, 16.613], [-11.479, 12.35, 16.744], [-6.996, 7.779, 16.761], [-11.101, 15.421, 16.527], [-6.58, 10.812, 16.098], [-7.807, 16.62, 16.782], [-14.14, 14.187, 16.51], [-3.414, 12.1, 16.799], [-9.63, 9.955, 16.626], [-0.314, 13.257, 16.724], [-13.713, 14.593, 19.674], [-9.128, 10.178, 19.531], [-10.615, 15.678, 19.431], [-4.588, 5.7, 19.607], [-6.079, 11.251, 19.61], [-7.46, 16.794, 19.657], [-2.881, 12.389, 19.66], [-13.301, 17.632, 19.628], [-8.799, 13.222, 19.654], [-10.244, 18.726, 19.565], [-4.273, 8.762, 19.506], [-5.712, 14.295, 19.546], [-11.944, 12.107, 19.636], [-7.397, 7.699, 19.653], [-12.706, 17.901, 22.544], [-8.169, 13.476, 22.544], [-9.604, 19.008, 22.544], [-3.632, 9.051, 22.544], [-5.067, 14.582, 22.544], [-11.271, 12.37, 22.544], [-6.734, 7.944, 22.544], [-11.213, 15.412, 22.544], [-6.676, 10.987, 22.544], [-8.111, 16.518, 22.544], [-14.315, 14.306, 22.544], [-3.574, 12.093, 22.544], [-9.778, 9.88, 22.544], [-0.472, 13.199, 22.544], [-13.54, 14.582, 25.478], [-9.003, 10.157, 25.478], [-10.438, 15.688, 25.478], [-4.466, 5.732, 25.478], [-5.901, 11.263, 25.478], [-7.336, 16.795, 25.478], [-2.799, 12.37, 25.478], [-13.482, 17.625, 25.478], [-8.945, 13.199, 25.478], [-10.38, 18.731, 25.478], [-4.408, 8.774, 25.478], [-5.843, 14.306, 25.478], [-12.046, 12.093, 25.478], [-7.51, 7.668, 25.478]]}, "structure_relaxed_by_DFT": {"cell_angstrom": [[4.769, 7.744, 0.0], [-12.176, 7.744, 0.0], [0.0, 0.0, 30.978]], "elements": ["O", "O", "O", "Y", "Y", "Y", "O", "O", "O", "Si", "Si", "Si", "O", "O", "O", "O", "O", "O", "O", "O", "O", "Si", "Si", "Si", "O", "O", "O", "Y", "Y", "Y", "O", "O", "O", "O", "O", "O", "Y", "Y", "Y", "O", "O", "O", "Si", "Si", "Si", "O", "O", "O", "O", "O", "O", "O", "O", "O", "Si", "Si", "Si", "O", "O", "O", "Y", "Y", "Y", "O", "O", "O", "O", "O", "O", "Y", "Y", "Y", "O", "O", "O", "Si", "Si", "Si", "O", "O", "O", "O", "O", "O", "O", "O", "O", "Si", "Si", "Si", "O", "O", "O", "Y", "Y", "Y", "O", "O", "O", "Sn", "Sn", "Sn", "Sn", "Sn", "Sn", "Sn", "Sn", "Sn", "Sn", "Sn", "Sn", "Sn", "Sn", "Sn", "Sn", "Sn", "Sn", "Sn", "Sn", "Sn", "Sn", "Sn", "Sn", "Sn", "Sn", "Sn", "Sn", "Sn", "Sn", "Sn", "Sn", "Sn", "Sn", "Sn", "Sn", "Sn", "Sn", "Sn", "Sn", "Sn", "Sn", "Sn", "Sn", "Sn", "Sn", "Sn", "Sn", "Sn", "Sn", "Sn", "Sn", "Sn", "Sn", "Sn", "Sn"], "positions_angstrom": [[-10.124, 7.568, 5.5], [1.172, 7.568, 5.5], [-4.476, 7.568, 5.5], [-4.784, 12.995, 6.072], [1.743, 5.251, 6.072], [-3.905, 5.251, 6.072], [-6.474, 11.721, 5.797], [0.054, 3.976, 5.797], [-5.594, 3.976, 5.797], [-3.348, 8.263, 6.473], [-8.996, 8.263, 6.473], [2.3, 8.263, 6.473], [-2.454, 6.92, 6.782], [-8.102, 6.92, 6.782], [3.194, 6.92, 6.782], [-2.076, 9.35, 6.3], [-7.724, 9.35, 6.3], [-1.197, 1.606, 6.3], [-3.368, 11.599, 6.63], [-9.016, 11.599, 6.63], [-2.489, 3.855, 6.63], [-1.887, 11.01, 6.777], [-7.535, 11.01, 6.777], [-1.007, 3.266, 6.777], [-4.32, 8.92, 7.596], [-9.968, 8.92, 7.596], [1.328, 8.92, 7.596], [-11.782, 7.64, 7.173], [-0.486, 7.64, 7.173], [-6.134, 7.64, 7.173], [-5.715, 13.765, 7.923], [0.812, 6.021, 7.923], [-4.836, 6.021, 7.923], [-6.959, 11.06, 8.317], [-0.431, 3.315, 8.317], [-1.31, 11.06, 8.317], [-5.102, 10.097, 9.202], [1.426, 2.353, 9.202], [0.546, 10.097, 9.202], [-1.005, 8.388, 9.217], [-6.653, 8.388, 9.217], [-0.126, 0.644, 9.217], [-5.063, 13.572, 9.404], [1.464, 5.828, 9.404], [-4.184, 5.828, 9.404], [-4.187, 12.198, 9.479], [2.34, 4.454, 9.479], [-3.308, 4.454, 9.479], [-8.867, 7.075, 9.834], [2.429, 7.075, 9.834], [-3.219, 7.075, 9.834], [-3.131, 9.655, 10.25], [-8.774, 9.662, 10.227], [-2.251, 1.914, 10.236], [-2.24, 8.296, 10.272], [-7.892, 8.303, 10.274], [3.406, 8.298, 10.279], [-6.346, 13.468, 10.418], [0.182, 5.727, 10.422], [-5.468, 5.723, 10.414], [-2.209, 11.714, 10.292], [-7.865, 11.712, 10.29], [-1.332, 3.963, 10.312], [-6.068, 10.742, 11.278], [0.497, 2.983, 11.214], [-0.417, 10.736, 11.272], [-1.598, 8.051, 11.754], [-7.246, 8.083, 11.759], [4.025, 8.046, 11.768], [-6.857, 14.177, 12.453], [-0.307, 6.425, 12.471], [-5.979, 6.422, 12.459], [-7.749, 5.054, 11.988], [-8.605, 12.791, 12.011], [-2.08, 5.075, 12.03], [-5.578, 10.806, 12.833], [0.941, 2.98, 12.794], [-4.697, 3.024, 12.836], [-4.222, 10.02, 13.073], [-9.848, 9.98, 13.031], [-3.333, 2.245, 13.049], [-5.268, 12.426, 13.271], [1.245, 4.616, 13.253], [-4.384, 4.653, 13.274], [-9.61, 7.071, 12.713], [1.723, 7.016, 12.774], [-3.959, 7.056, 12.789], [-8.746, 5.727, 13.067], [2.54, 5.644, 13.096], [-3.102, 5.704, 13.113], [-1.096, 10.258, 13.834], [-6.761, 10.329, 13.854], [-0.261, 2.46, 13.708], [-2.69, 8.778, 13.622], [-8.348, 8.73, 13.674], [-1.835, 1.014, 13.706], [-7.634, 6.395, 14.067], [3.643, 6.23, 14.186], [-1.997, 6.364, 14.16], [-12.962, 17.972, 16.444], [-8.302, 13.593, 16.47], [-9.803, 18.954, 16.564], [-3.974, 9.089, 16.607], [-5.265, 14.524, 16.506], [-11.567, 12.338, 16.685], [-7.002, 7.762, 16.718], [-11.14, 15.361, 16.404], [-6.639, 10.85, 16.164], [-7.795, 16.642, 16.758], [-14.146, 14.295, 16.614], [-3.353, 12.115, 16.728], [-9.686, 9.989, 16.547], [-0.261, 13.254, 16.638], [-13.73, 14.62, 19.621], [-9.196, 10.166, 19.439], [-10.711, 15.642, 19.317], [-4.645, 5.666, 19.533], [-6.172, 11.242, 19.464], [-7.497, 16.777, 19.605], [-2.937, 12.415, 19.599], [-13.264, 17.687, 19.504], [-8.786, 13.224, 19.575], [-10.199, 18.707, 19.47], [-4.259, 8.772, 19.473], [-5.67, 14.271, 19.426], [-11.904, 12.134, 19.569], [-7.295, 7.74, 19.588], [-12.713, 17.908, 22.482], [-8.177, 13.482, 22.482], [-9.612, 19.014, 22.482], [-3.64, 9.057, 22.482], [-5.075, 14.589, 22.482], [-11.278, 12.376, 22.482], [-6.742, 7.951, 22.482], [-11.22, 15.418, 22.482], [-6.684, 10.993, 22.482], [-8.118, 16.525, 22.482], [-14.322, 14.312, 22.482], [-3.582, 12.099, 22.482], [-9.785, 9.887, 22.482], [-0.48, 13.206, 22.482], [-13.547, 14.589, 25.416], [-9.01, 10.163, 25.416], [-10.445, 15.695, 25.416], [-4.473, 5.738, 25.416], [-5.908, 11.27, 25.416], [-7.343, 16.801, 25.416], [-2.806, 12.376, 25.416], [-13.489, 17.631, 25.416], [-8.952, 13.206, 25.416], [-10.387, 18.737, 25.416], [-4.415, 8.78, 25.416], [-5.85, 14.312, 25.416], [-12.054, 12.099, 25.416], [-7.517, 7.674, 25.416]]}, "run_times": ["search of a film's placings with PET-MAD (155 atoms): 214 s on 16 vCPUs (AMD EPYC).", "r²SCAN+rVV10 relaxation of a slab, 5 runs (56 to 155 atoms): 103 to 399 s each on 16 vCPUs (Intel Xeon).", "r²SCAN+rVV10 levels of a slab (155 atoms): 133 s on 16 vCPUs (Intel Xeon)."]}